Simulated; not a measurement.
{"formula": "Sr6Cu2In", "space_group": "Immm", "property": "orbital make-up of the electronic states", "method": {"name": "r²SCAN, with Löwdin's projections of the states", "program": "our DFT code", "known_error": "In our tests on 61 crystals, our DFT code and VASP agreed within 0.05 eV on a centre and 1 point on a share nine times in ten, but another choice of orbitals often changes a share by 10 to 60% of itself, and typically moves a centre by 0.1 eV, or by 0.3 for an early metal's d and 0.7 for a metal's p."}, "notes": ["Our DFT code projects the states on free atoms' orbitals, made orthogonal by Löwdin's method, and our own script averages over energy, so counts and shares are approximate.", "A shell's centre is the mean energy of the middle 80% of its filled states, over all its element's atoms, and its marks are the means around their 10% and 90% points. Its count includes its share of the bonds, so a formally empty shell has one too.", "Energies are from the Fermi level, and states are counted down to −12 eV, or −17 for In 5s and In 5p. A shell may have gaps between its marks, so its centre is a mean and needn't be a level. Weight in a distant band can pull a mark far out, and the centre too.", "Densities of states are of both spins, and are converged to about 5%, except beside narrow peaks and in dips. Those at the Fermi level are averaged over about 0.1 eV, so beside a steep edge they take in its tail.", "The rest of the states lies in shells that aren't named, such as most elements' outer s, or in no orbital, as between the atoms. Most metals' empty p shells aren't projected on, so their neighbours' counts and shares take in part of that weight.", "The empty d shell of Sr is projected on for the shares, and not for the counts.", "The d shell of Sr is wide enough to take in part of the neighbours' states, so its weight at the Fermi level can be too high.", "These states are calculated without spin–orbit coupling, which would split In 5p."], "caution": "The crystal's structure or ground state is in some doubt; see the notes after the results.", "values": {"filled_shells": {"Cu 3d": {"electrons_per_atom": 9.9, "centre_eV": -2.87, "lower_mark_eV": -3.2, "upper_mark_eV": -2.4}, "In 5s": {"electrons_per_atom": 1.7, "centre_eV": -4.93, "lower_mark_eV": -5.5, "upper_mark_eV": -2.6}, "In 5p": {"electrons_per_atom": 3.6, "centre_eV": -0.84, "lower_mark_eV": -2.0, "upper_mark_eV": -0.2}}, "states_at_the_fermi_level_per_eV_per_atom": 0.75, "mean_states_per_eV_per_atom_in_ranges_from_the_fermi_level": {"−1.5 to 0 eV": 0.6, "−0.3 to 0 eV": 0.89, "0 to 0.3 eV": 0.74, "0 to 1.5 eV": 0.87}, "shares_at_the_fermi_level_percent": {"Sr 4d": 61, "In 5p": 16, "Cu 3d": 2, "the rest": 22}, "states_at_the_fermi_level_per_eV_per_atom_of_its_element": {"Sr 4d": 0.68, "Cu 3d": 0.052, "In 5s": 0.018, "In 5p": 1.08}}, "structure": {"cell": {"a": 10.451, "b": 11.037, "c": 11.485}, "sites": [["Sr", "8l", 0, 0.306, 0.2349], ["Sr", "8m", 0.1988, 0, 0.1749], ["Sr", "8n", 0.2857, 0.3177, 0], ["Cu", "4g", 0, 0.1146, 0], ["Cu", "4i", 0, 0, 0.3944], ["In", "2b", 0, 0.5, 0.5], ["In", "2d", 0.5, 0, 0.5]], "relaxed_in": "r²SCAN", "starting_structure": "a calculated one from the Alexandria database"}, "ground_state": {"method": "r²SCAN", "program": "our DFT code", "energy_above_hull_meV_per_atom": 62, "magnetic_order": "ferromagnetic", "kind_of_order_is_decided_in_this_method": false}, "notes_on_the_results": {"notes": ["Within 1.5 eV of the Fermi level the density of states, per eV and atom and averaged over about 0.1 eV, is highest (1.18) at +0.60 eV. Within 1.5 eV of the Fermi level it is lowest (0.35) at −1.35 eV.", "The remaining notes are on the crystal's structure and ground state.", "The magnetic order is undecided, since no order with opposed spins was tried. DFT often gives a metal weak moments that the real one lacks, so this one's may not be real."]}, "run_times": {"this_property": ["Our DFT code, r²SCAN single point with density of states, 6 runs (18 atoms, 9×9×9 k-mesh for the density of states, spin-polarised): from 6.0 min (7×7×7 k-mesh) to 9.1 min (5×5×5 k-mesh) on 16 vCPUs, summing to 43 min.", "Our DFT code, r²SCAN single point with density of states, 2 runs (18 atoms, 7×7×7 k-mesh, 9×9×9 k-mesh for the density of states, spin-polarised): 18 to 20 min each on 32 vCPUs (Intel Xeon).", "Together these used 32 vCPU-hours.", "Of these, the runs added for the analysis of the shells (methods run: r²SCAN) used 15 vCPU-hours.", "Of these, the runs added for the analysis of the Fermi level (methods run: r²SCAN) used 17 vCPU-hours.", "A calculation may also rest on runs that weren't added for it."]}}